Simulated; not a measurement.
{"formula": "Pd(BF4)F", "space_group": "P4/n", "property": "dielectric response", "method": {"name": "r²SCAN finite displacements for the vibrations and the Born charges, by forces and Berry phases, and HSE06 perturbation theory for the electronic permittivity, at 0 K, in its magnetic order and averaged over that order's domains", "program": "dft", "known_error": "In our tests of this method on magnetic insulators in which HSE06 gave a value, most of them with a U, the electronic permittivity was typically 5% from the measured one (12 crystals, whose mean errors reached 10%), and the static one typically 7% (15, many measured at room temperature, whose mean errors reached 21%), but no tested crystal had a moment on a 4d or 5d metal."}, "notes": ["Perturbation theory here doesn't take r²SCAN with spin, so the electronic permittivity is HSE06's, on the same structure.", "The indices and the reflectance, at normal incidence, hold well below the gap and above the vibrations, and the polarisability is by Clausius and Mossotti's relation. A single permittivity is a mean over directions, and the single index and the reflectance follow from the mean electronic permittivity. The principal indices are listed lowest first, and the birefringence is their spread.", "Tensors have x along a and y in the plane of a and b, and a Born tensor is that of the atom at its site's listed position, with a row for each direction of the field. An element's sites are numbered in the structure's order.", "The listed frequencies are harmonic, at Γ and transverse, with each degenerate set given once. Stability away from Γ wasn't calculated.", "The remaining notes are on the crystal's structure and ground state.", "r²SCAN can choose the wrong magnetic order, or give one to a crystal that really has none."], "caution": "The crystal's structure or ground state is in some doubt; see the notes after the results.", "structure": {"origin_choice": 2, "cell": {"a": 6.504, "c": 4.145}, "sites": [["Pd", "2c", 0.25, 0.25, 0.183], ["B", "2a", 0.25, 0.75, 0], ["F", "2c", 0.25, 0.25, 0.6833], ["F", "8g", 0.0876, 0.6827, 0.8041]], "relaxed_in": "r²SCAN", "starting_structure": "a calculated one, made by putting other elements into a structure from the Materials Project or the Crystallography Open Database and relaxing it with the learned potential PET-OMat"}, "values": {"static_permittivity": 4.47, "electronic_permittivity": 2.46, "ionic_permittivity": 2.01, "refractive_index": 1.57, "principal_refractive_indices": [1.474, 1.474, 1.743], "birefringence": 0.269, "reflectance_below_the_gap": 0.049, "electronic_polarisability_Å3_per_formula_unit": 6.85, "static_permittivity_tensor": [[4.49, 0, 0], [0, 4.49, 0], [0, 0, 4.44]], "electronic_permittivity_tensor": [[2.17, 0, 0], [0, 2.17, 0], [0, 0, 3.04]], "born_charges_e": [{"site": "Pd", "mean": 2.47, "tensor": [[2.19, -0.06, 0], [0.06, 2.19, 0], [0, 0, 3.02]]}, {"site": "B", "mean": 2.58, "tensor": [[2.78, 0.42, 0], [-0.42, 2.78, 0], [0, 0, 2.19]]}, {"site": "F1", "mean": -1.21, "tensor": [[-0.52, 0.01, 0], [-0.01, -0.52, 0], [0, 0, -2.57]]}, {"site": "F2", "mean": -0.96, "tensor": [[-1.63, -0.2, -0.47], [-0.02, -0.59, -0.1], [-0.29, -0.11, -0.66]]}], "infrared_active_frequencies_cm-1": [103, 109, 169, 239, 363, 519, 520, 544, 1016, 1035], "permittivity_that_each_adds": [0.2, 0.06, 0.31, 0.65, 0.0, 0.3, 0.02, 0.01, 0.36, 0.09], "other_optical_frequencies_cm-1": [63, 71, 90, 112, 140, 145, 170, 239, 366, 374, 380, 519, 521, 532, 779, 782, 995, 1048], "highest_polar_longitudinal_frequency_cm-1": 1140}, "ground_state": {"method": "r²SCAN", "program": "dft", "energy_above_hull_meV_per_atom": 0, "magnetic_order": "antiferromagnetic"}, "notes_on_the_results": {"notes": ["Of the 2.01 that the ions add to the mean permittivity, 0.65 comes from the vibration at 239 cm⁻¹ (kinetic energy 65% F and 31% Pd), 0.36 from that at 1016 cm⁻¹ (81% B and 19% F) and 0.31 from that at 169 cm⁻¹ (92% F). The lowest vibration that adds 0.1 or more is at 103 cm⁻¹ (88% F and 11% Pd), and adds 0.20. The polar vibrations' mean frequency, weighted by what each adds and taken over inverse squares, is 204 cm⁻¹.", "The lowest optical vibration's kinetic energy is 62% Pd and 36% F, and the highest one's 82% B and 18% F.", "The structure's symmetry forbids piezoelectricity.", "For comparison, the crystal was relaxed again and calculated wholly in PBEsol, with a U of 3.5 eV on Pd. Its volume there is 0.9% larger. Its gap on the k-mesh is then 2.14 eV. That gives a mean electronic permittivity of 2.96 and a static one of 5.12, with the lowest vibration at 62 cm⁻¹. That relaxation, and any run in PBEsol with phonons or Berry phases, count in this record's times, but not in its values.", "The remaining notes are on the crystal's structure and ground state.", "Without a U, the gap in r²SCAN of a compound with moments on an open d shell can be several times too narrow."]}, "run_times": {"this_property": ["r²SCAN finite-difference Γ-point phonons with their ground state (28 atoms, 45 k-points, spin-polarised): 3.8 min on 16 vCPUs (AMD EPYC).", "r²SCAN single point with Berry-phase polarisation, 22 runs (28 atoms, 4×4×4 k-mesh, spin-polarised): 18 to 38 s each on 16 vCPUs (AMD EPYC), summing to 10 min.", "HSE06 single point (28 atoms, 3×3×3 k-mesh, spin-polarised): 49 s on 16 vCPUs (AMD EPYC).", "HSE06 DFPT permittivity and Born charges with their ground state (28 atoms, 3×3×3 k-mesh, further k-points of its own for the field's response, spin-polarised): 13 min on 32 vCPUs (AMD EPYC).", "PBEsol+U single point (28 atoms, 3×3×3 k-mesh, spin-polarised): 13 s on 4 vCPUs (AMD EPYC).", "PBEsol+U single point (28 atoms, 96 k-points, spin-polarised): 12 s on 16 vCPUs (AMD EPYC).", "PBEsol+U relaxation (28 atoms, 3×3×3 k-mesh, spin-polarised, 7 steps): 13 s on 16 vCPUs (AMD EPYC).", "PBEsol+U single point with band energies, 2 runs (28 atoms, 96 k-points, spin-polarised): 21 s (bands at 44 k-points) and 25 s (bands at 77 k-points) on 16 vCPUs (AMD EPYC).", "PBEsol+U DFPT Γ-point phonons, permittivity and Born charges with their ground state (28 atoms, 45 k-points, further k-points of its own for the field's response, spin-polarised): 3.5 min on 16 vCPUs (AMD EPYC).", "Together these used 12 vCPU-hours."]}}